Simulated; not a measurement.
{"formula": "Sc2NiCu", "space_group": "Fm-3m", "property": "orbital make-up of the electronic states", "method": {"name": "r²SCAN, with Löwdin's projections of the states", "program": "our DFT code", "known_error": "In our tests on 61 crystals, our DFT code and VASP agreed within 0.05 eV on a centre and 1 point on a share nine times in ten, but another choice of orbitals often changes a share by 10 to 60% of itself, and typically moves a centre by 0.1 eV, or by 0.3 for an early metal's d and 0.7 for a metal's p."}, "notes": ["Our DFT code projects the states on free atoms' orbitals, made orthogonal by Löwdin's method, and our own script averages over energy, so counts and shares are approximate.", "A shell's centre is the mean energy of the middle 80% of its filled states, over all its element's atoms, and its marks are the means around their 10% and 90% points. Its count includes its share of the bonds, so a formally empty shell has one too.", "Energies are from the Fermi level, and states are counted down to −12 eV, or −17 for Sc 3d. A shell may have gaps between its marks, so its centre is a mean and needn't be a level. Weight in a distant band can pull a mark far out, and the centre too.", "Densities of states are of both spins, and are converged to about 5%, except beside narrow peaks and in dips. Those at the Fermi level are averaged over about 0.1 eV, so beside a steep edge they take in its tail.", "The rest of the states lies in shells that aren't named, such as most elements' outer s, or in no orbital, as between the atoms. Most metals' empty p shells aren't projected on, so their neighbours' counts and shares take in part of that weight.", "The d shell of Sc is wide enough to take in part of the neighbours' states, so its weight in the filled states and at the Fermi level can be too high."], "structure": {"cell": {"a": 6.381}, "sites": [["Sc", "8c", 0.25, 0.25, 0.25], ["Ni", "4a", 0, 0, 0], ["Cu", "4b", 0.5, 0.5, 0.5]], "relaxed_in": "r²SCAN", "starting_structure": "a calculated one from the Alexandria database"}, "values": {"filled_shells": {"Sc 3d": {"electrons_per_atom": 2.0, "centre_eV": -2.03, "lower_mark_eV": -4.0, "upper_mark_eV": -0.3}, "Ni 3d": {"electrons_per_atom": 8.9, "centre_eV": -2.01, "lower_mark_eV": -2.7, "upper_mark_eV": -1.3}, "Cu 3d": {"electrons_per_atom": 9.7, "centre_eV": -3.49, "lower_mark_eV": -3.8, "upper_mark_eV": -2.7}}, "states_at_the_fermi_level_per_eV_per_atom": 0.69, "mean_states_per_eV_per_atom_in_ranges_from_the_fermi_level": {"−1.5 to 0 eV": 0.58, "−0.3 to 0 eV": 0.67, "0 to 0.3 eV": 0.67, "0 to 1.5 eV": 0.87}, "shares_at_the_fermi_level_percent": {"Sc 3d": 50, "Ni 3d": 16, "Cu 3d": 4, "the rest": 30}, "states_at_the_fermi_level_per_eV_per_atom_of_its_element": {"Sc 3d": 0.68, "Ni 3d": 0.45, "Cu 3d": 0.12}}, "ground_state": {"method": "r²SCAN", "program": "our DFT code", "energy_above_hull_meV_per_atom": 5, "magnetic_order": "none"}, "notes_on_the_results": {"notes": ["Within 1.5 eV of the Fermi level the density of states, per eV and atom and averaged over about 0.1 eV, is highest (2.33) at +1.00 eV. It stays above half of that from +0.83 to +1.13 eV. Within 1.5 eV of the Fermi level it is lowest (0.13) at +1.30 eV."]}, "run_times": {"this_property": ["Our DFT code, r²SCAN single point with density of states (4 atoms, 10×10×10 k-mesh, 18×18×18 k-mesh for the density of states): 12 s on 4 vCPUs (AMD EPYC)."]}}